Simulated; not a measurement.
{"formula": "K2MnBr4Cl2", "space_group": "I4/mmm", "property": "altermagnetism and spin splitting", "method": {"name": "r²SCAN+U+rVV10 (U = 1.7 eV on Mn)", "program": "dft", "known_error": "Its classing of a given order agreed with a second analysis for all 137 antiferromagnets in our tests, so it is as sure as the calculated order and structure."}, "notes": ["In the calculated order, spins are opposed in half of the Mn–Mn pairs at 7.03 Å and in all at 7.14 Å. The real crystal's pattern can be another.", "The remaining notes are on the crystal's structure and ground state.", "In our tests on five chlorides and bromides, the gap in r²SCAN with a U was up to 1.5 eV too narrow.", "r²SCAN+U+rVV10 can choose the wrong magnetic order, or give one to a crystal that really has none."], "structure": {"cell": {"a": 7.135, "c": 9.785}, "sites": [["K", "4d", 0, 0.5, 0.25], ["Mn", "2a", 0, 0, 0], ["Br", "8h", 0.2449, 0.2449, 0], ["Cl", "4e", 0, 0, 0.2331]], "relaxed_in": "r²SCAN+U+rVV10 (U = 1.7 eV on Mn)", "starting_structure": "a calculated one from the Alexandria database"}, "values": {"is_altermagnet": false, "largest_spin_moment_within_a_sphere_μB": 3.34}, "ground_state": {"method": "r²SCAN+U+rVV10", "program": "dft", "energy_above_hull_meV_per_atom": 62, "magnetic_order": "antiferromagnetic"}, "notes_on_the_results": {"notes": ["It isn't an altermagnet, since a translation takes one spin's atoms to the other's, which makes the two spins' bands the same at every k-point. None of the orders that were searched is one."]}}